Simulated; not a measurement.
{"formula": "As2Se2S", "space_group": "C2/m", "property": "point defect", "of": {"defect": "interstitial Se"}, "method": {"name": "r²SCAN+rVV10 supercell at one k-point, searched from several starting structures in PBEsol, corrected for its size, and set against HSE06's band edges", "program": "VASP 6.6.1, with our DFT code for the band edges and the permittivity, and pydefect 0.10.1 for the correction", "known_error": "This sort of defect wasn't checked systematically, but donors' levels deeper than 0.1 eV were 0.4 eV from measured ones on average, and anion vacancies' 0.6 eV; formation energies were 0.5 eV off for Schottky and Frenkel pairs, nearly all in halides, and a like calculation of neutral oxygen vacancies was 0.8 eV off."}, "notes": ["Charges from +4 to −2 were calculated, in a supercell of 50 atoms whose images lie 9.5 Å apart. There, at one mean-value k-point, away from Γ, VASP relaxed 33 defect structures with PBEsol, and then, with r²SCAN+rVV10, the best at each charge that the defect held. A relaxation stops, often at its first step in the second functional, once it is predicted to gain under 4 meV more in the first or 8 meV in the second, and that gain is counted. One that runs out of steps may have up to 50 meV left. The size correction (after Kumagai and Oba) uses a static permittivity of 11 to 180 by axis."], "caution": "Some of these results are doubtful; see the notes after them.", "structure": {"cell": {"a": 13.73, "b": 3.672, "c": 9.455, "beta": 95.85}, "sites": [["As", "4i", 0.1076, 0, 0.4223], ["As", "4i", 0.2938, 0, 0.8689], ["Se", "4i", 0.2672, 0, 0.3302], ["Se", "4i", 0.4758, 0, 0.7204], ["S", "4i", 0.1431, 0, 0.9568]], "relaxed_in": "r²SCAN+rVV10", "starting_structure": "a calculated one, made by putting other elements into a structure from the Materials Project or the Crystallography Open Database and relaxing it with the learned potential PET-OMat"}, "values": {"host_band_gap_eV": 1.11, "stable_charges": [2, 0], "further_charges_may_be_stable": true, "transition_levels": [{"charges": "+2/0", "above_valence_band_eV": 0.14, "below_conduction_band_eV": 0.97}], "formation_energy_with_fermi_level_at_valence_band_top_eV": {"+4": 0.72, "+3": 0.75, "+2": 0.65, "+1": 0.89, "0": 0.93, "-2": 3.59}, "formation_energy_with_fermi_level_in_mid_gap_eV": 0.93, "growth_for_these_energies": {"favours_the_defect": "most", "chemical_potentials_from_elements_at_0_K_eV": {"Se": 0.0}, "in_equilibrium_with": ["the phases into which the crystal would decompose, in its place", "elemental Se"]}, "opposite_growth": {"chemical_potentials_from_elements_at_0_K_eV": {"Se": -0.2}, "in_equilibrium_with": ["the phases into which the crystal would decompose, in its place", "solid As₂SeS₂ from our own calculations", "solid As₄S₄ from the Materials Project"], "adds_to_formation_energy_eV": 0.2}}, "ground_state": {"method": "r²SCAN+rVV10", "program": "our DFT code", "energy_above_hull_meV_per_atom": 36, "magnetic_order": "none"}, "notes_on_the_results": {"notes": ["Aligned by the mean electrostatic potential, HSE06's valence-band top lies 0.15 eV below r²SCAN+rVV10's, and its conduction-band bottom 0.18 eV above r²SCAN+rVV10's, whose gap is 0.77 eV with the supercell's settings. Unless it is said below, a deep level stays put while those edges move, so its depth changes by that edge's shift.", "The level (+2/0) takes more than one electron at once, but there the charge +1 lies 0.10 eV higher, so near that a negative U isn't shown. No negative state was found to be stable in the gap (though the crossing (0/−2) lies only 0.22 eV inside the conduction band).", "At a charge of 0, it has 1 Se at 2.28 Å and 1 As at 2.48 Å, and one Se atom has moved 0.9 Å away from it. At a charge of +2, it has 1 S at 2.19 Å and 1 As at 2.57 Å, and one S atom has moved 2.4 Å away from it.", "At a charge of +4 it or the atoms near it can rearrange, but the best such structure that was found misses being stable by 0.07 eV where it comes nearest: it has 2 S at 2.20 Å and 1 Se at 2.81 Å.", "These energies put the crystal 36 meV per atom above its competing phases of other formulas, so it is taken as level with them, which narrows the chemical potentials' range or fixes them.", "At a charge of +2 the defect can capture an electron from the conduction-band bottom, which frees 0.87 eV. Its luminescence isn't settled, since with the atoms held the charge of +1 didn't stay on the defect, so these numbers are only for information. The atoms then rearrange, by 57.5 amu^½ Å in mass-weighted distance, and give 0.87 eV to phonons, so the emission peaks at 0.00 eV. Of that relaxation, 0.04 eV is the correction for the cell's size, mostly for the ions' polarisation beyond it. The motion and its forces are only those within the cell. An atom moves by 1.5 Å or more, so that distance is too long if a like site lies nearer. By the forces that set off that motion, the phonons' mean energy is 10 meV, and so the Huang–Rhys factor is 88. That makes the band 0.22 eV wide at half its height in the cold, and 0.50 eV at 300 K. The two states' parabolas cross 0.00 eV up, which is the classical barrier to capture without light. Any error in HSE06's gap passes into these energies. This capture is at the level (+2/+1), 0.24 eV above the valence-band top and 0.87 eV below the conduction-band bottom. That isn't among the levels above, since the state at a charge of +1 misses being stable by 0.10 eV where it comes nearest. In that state, with one unpaired electron and 57% of the atoms' spin on three Se, one As and one S, it has 1 Se at 2.26 Å and 1 As at 2.52 Å, and one Se atom has moved 0.9 Å away from it.", "At a charge of +2 and −2 at least one starting structure didn't settle, or rearranged the whole cell, and is left out. That near the valence-band top, and at so high a charge, (+2/0) may not lie in the gap at all, given the error of the correction for the cell's size.", "With the Fermi level at the valence-band top, the formation energy is 3.25 eV at a charge of −1. By these runs that charge is never stable, and in a larger cell the defect may not keep it.", "At a charge of +3, where it isn't stable, the last carriers may be the band's own, which only so small a cell holds near the defect. The level (+2/0) lies inside r²SCAN's own valence band, and would leave the gap if it moved with that edge to HSE06's. Each charge's spin was chosen at a k-point that splits degenerate levels, and in PBEsol unless another came close there, so a higher one may be the true one. Only its likeliest places were calculated, so a lower one may have been missed. At a charge of +2 it has pushed one S so far that it may have taken that atom's site, and left that atom as the interstitial. The two may then cost less apart. Only the nearest neighbours are listed, so longer bonds may be left out.", "The remaining notes are on the crystal's structure and ground state.", "Another structure of this formula, one from our own calculations in space group P1, whose strongest bonds, judged by their lengths, form layers, lies 34 meV per atom below the crystal.", "At its size, the gap in r²SCAN+rVV10 is typically 20 to 40% too narrow, by our tests, and can be under half the real one."]}, "run_times": {"this_property": ["Our DFT code, r²SCAN single point, 2 runs (10 atoms): 9 s (40 k-points) and 16 s (160 k-points) on 4 vCPUs (AMD EPYC).", "Our DFT code, r²SCAN single point with band energies (10 atoms, 108 k-points, bands at 159 k-points): 14 s on 16 vCPUs (AMD EPYC).", "Our DFT code, r²SCAN single point with band energies, 4 runs (10 atoms): from 14 s (108 k-points, bands at 20 k-points) to 19 s (96 k-points, bands at 4 k-points) on 4 vCPUs (AMD EPYC), summing to 66 s.", "Our DFT code, HSE06 single point with band energies (10 atoms, 81 k-points, bands at 10 k-points): 3.9 min on 16 vCPUs (AMD EPYC).", "Our DFT code, r²SCAN DFPT Γ-point phonons, permittivity and Born charges with their ground state (10 atoms, 108 k-points, 525-point k-mesh for the density and further k-points of its own for the field's response): 4.3 min on 16 vCPUs (AMD EPYC).", "Our DFT code, r²SCAN DFPT Γ-point phonons with their ground state (10 atoms, 432 k-points): 2.0 min on 16 vCPUs (AMD EPYC).", "pydefect, finite-size charge corrections, 33 runs: 3 to 4 s each on 4 vCPUs (AMD EPYC), summing to 2.0 min.", "Its runs, timed or not, include those on the perfect crystal, and any on an element, but not those behind its hull of competing phases."]}}